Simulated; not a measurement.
{"formula": "GaAl3N4", "space_group": "P-43m", "property": "relaxed structure and formation energy", "method": {"name": "r²SCAN", "program": "dft", "known_error": "On compounds other than oxides and halides in our tests, it missed measured formation enthalpies by 0.06 eV per atom and volumes by 1.6% on average. Its competing phases and elements may have used one too. Put on one zero, their energies agreed within 0.13 meV per atom in nine of ten, but about one magnetic run in fifty ended in another state."}, "notes": ["A learned potential took the relaxation's first steps, and DFT finished it. No distortion of lower symmetry was looked for, except any that an order of spins or orbitals brings, so the crystal may be unstable against one.", "The hull is built from a list of measured and predicted phases of these elements, in the same method. Most of those were relaxed by a learned potential and then loosely by DFT, which in a few left the potential's cell as it was.", "The formation energy is relative to α-Ga, fcc Al and N₂ molecules.", "The relaxed crystal is itself among the listed phases, one from the Materials Project.", "The gap in r²SCAN is typically 20 to 30% too narrow, by our tests."], "structure": {"cell": {"a": 4.401}, "sites": [["Ga", "1a", 0, 0, 0], ["Al", "3c", 0, 0.5, 0.5], ["N", "4e", 0.2555, 0.2555, 0.2555]], "relaxed_in": "r²SCAN", "before_relaxation": {"source": "a calculated one from the Open Quantum Materials Database", "space_group": "P-43m", "cell": {"a": 4.411}, "sites": [["Ga", "1a", 0, 0, 0], ["Al", "3c", 0, 0.5, 0.5], ["N", "4e", 0.2559, 0.2559, 0.2559]]}}, "values": {"formation_energy_eV_per_atom": -1.366, "energy_above_hull_meV_per_atom": 20, "cohesive_energy_eV_per_atom": 5.46, "band_gap_eV": 4.0, "gap_is_direct": true, "least_direct_gap_eV": 4.0, "density_g_per_cm3": 4.03, "volume_Å3_per_atom": 10.66, "magnetic_order": "none", "dimensions_of_bonding": 3, "is_polar": false, "nearest_neighbours_Å": {"Al–N": 1.89, "Ga–N": 1.95}, "neighbours": {"Ga": "4 N at 1.95 Å [GaN₄ tetrahedron]", "Al": "4 N at 1.89 Å [AlN₄ tetrahedron]", "N": "3 Al at 1.89 Å and 1 Ga at 1.95 Å"}, "shortest_distances_of_other_pairs_Å": {"Ga–Al": 3.11, "Al–Al": 3.11}, "lowest_mixture_of_other_formulas": [{"formula": "AlN", "space_group": "P6_3mc", "share_of_atoms": 0.75, "formation_energy_eV_per_atom": -1.631, "structure_is_from": "the Materials Project"}, {"formula": "GaN", "space_group": "P6_3mc", "share_of_atoms": 0.25, "formation_energy_eV_per_atom": -0.653, "structure_is_from": "the Materials Project"}], "energy_above_that_mixture_meV_per_atom": 20}, "measured": ["Measured on Al3GaN4 (alloy, P63mc): band gap 5.2 eV (film, doped, 295 K, photoluminescence).", "Measured on Al0.75Ga0.25N (alloy, wurtzite, P63mc): band gap 5.25 eV (film, 300 K, deep-UV photoluminescence)."], "notes_on_the_results": {"notes": ["Through its 4 N, Ga shares corners with 12 Al. Through its 4 N, Al shares corners with 4 Ga and 8 Al (Al–N–Al 111°).", "Another structure of this formula, one from Alexandria in space group Pmn2_1, lies 18 meV per atom below the crystal. That structure has a formation energy of −1.385 eV per atom and 10.7 Å³ per atom, and is listed with 16 atoms in its primitive cell. On its own mesh of k-points, that structure's gap is 4.2 eV in r²SCAN.", "No moments survive from a start with parallel spins.", "The band gap is direct, at Γ. The valence bands are as high at a point near k = (0.1, 0.1, 0), to within 0.01 eV. Here k is in the reciprocal axes of the conventional cell."]}, "run_times": {"relaxation_and_ground_state": ["The learned potential PET-MAD, first guess at the structure, which DFT may not use (8 atoms): 11 s on 4 vCPUs (AMD EPYC).", "r²SCAN single point, 2 runs (8 atoms): 7 s (5×5×5 k-mesh, spin-polarised) and 7 s (500 k-points) on 4 vCPUs (AMD EPYC).", "r²SCAN relaxation (8 atoms, 5×5×5 k-mesh, 5 steps): 8 s on 4 vCPUs (AMD EPYC).", "r²SCAN single point with band energies, 2 runs (8 atoms, 5×5×5 k-mesh): 5 s (bands at 9 k-points) and 7 s (bands at 49 k-points) on 4 vCPUs (AMD EPYC).", "Together these used 3.0 vCPU-minutes."]}}